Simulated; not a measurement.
{"material": "rutile TiO₂, as a (001) film strained 25% of the way to the lattice of IrO₂", "wanted": "its permittivity, soft modes and gap, as a capacitor's dielectric", "series": ["rutile TiO₂, as a (hkl) film strained 25% of the way to the lattice of IrO₂: the film's plane changes", "rutile TiO₂, as a (001) film strained 25% of the way to the lattice of an electrode: the electrode changes", "rutile TiO₂, as a (001) film strained towards the lattice of IrO₂: the share of the misfit changes"], "method": "Plane-wave PAW DFT in VASP 6.6.1 (a patched build, r10), at 0 K and without spin, in a neutral periodic cell, Ti₈O₁₆. It has a cutoff of 600 eV, mostly the GW potentials, a correction for Pulay stress, and 16 k-points, moved a quarter of a step off Γ. The learned potential PET-MAD searched for distortions from 33 shaken starts, and PBEsol relaxed its lowest minimum. Each functional relaxed the atoms and the lattice itself, and went on downhill wherever a vibration at Γ was unstable, alone or with a strain, whose stiffness was taken from the learned potential. So only distortions with this cell's period were tried. The film is a bulk cell with no surfaces, which can stretch and shear out of its plane. Its strain is counted from the stress-free cell's lattice in the same functional, made tetragonal at its own volume, and is positive in tension. The electrode gives only its lattice, which is relaxed in that functional without spin. The misfit is between the two crystals' lattices, each averaged to its ideal phase's symmetry. Force constants are by central differences: along all 69 directions in PBEsol, and along the soft and polar ones (15 in r²SCAN+rVV10 and 15 in the LDA) in the others, with PBEsol's between the rest. Optical permittivities and Born charges are by perturbation theory, which VASP doesn't have for meta-GGAs. So each permittivity that is labelled r²SCAN+rVV10 has that functional's structure and forces, but PBEsol's optical part and Born charges on that structure. For fields of 1 MV/cm, the atoms are relaxed at fixed strain under the field's forces on their zero-field Born charges, with the symmetry that the field leaves. Gaps are on a finer mesh through Γ. A hybrid's is for the r²SCAN+rVV10 structure, as PBEsol's gap there plus the hybrid's change from it on a coarse mesh. The dielectric-dependent hybrid is PBE0 with its share of exact exchange set to 1 over PBEsol's mean optical permittivity there. G₀W₀'s gap is likewise PBEsol's plus its change, from PBEsol's orbitals in the primitive cell, with full-frequency screening and the basis extrapolated from cutoffs of 250 and 400 eV.", "definitions": "Permittivities are relative and at fixed strain, for one domain with classical ions at 0 K, and have no part from moving walls, hopping defects or carriers. a, b and c are the conventional axes of the ideal rutile structure, as this cell deforms them. Where it shears them, values along a, b and c are along the three perpendicular directions that lie nearest to them. A mean is a third of the trace. A numerical range is for every force constant being 0.1 eV/Å² stiffer or softer, and a permittivity is given as over a value where a direction that carries a dipole is too flat to resolve. The permittivity between two fields is the change in electric displacement over the change in field, each applied to the relaxed cell. An axis's soft mode is the lowest transverse vibration that gives at least a tenth of the ions' permittivity along it, or else the one that gives most. Where several give about a tenth, a slight change in the forces can change which that is. Even with no strain, a film's plane can split equal vibrations, and so their share. A negative frequency is an imaginary one. A polar distortion is one that allows a polarisation which the ions on their ideal sites wouldn't, and may be only a dopant's off-centring. Shifts are from the nearest ideal sites, less the anions' mean shift. Their polarisation has no part from the electrons, and includes that of the atoms that move around a dopant or vacancy, which isn't ferroelectricity. Space groups hold within 0.012 Å, and coordinations are Hoppe's effective ones. A cell's framework is the bonds of the cations on Ti's sites, up to 1.3 times each one's mean length. The cell counts as its phase while it keeps most of the ideal framework's bonds, gains few others, and keeps roughly its shape, so it may be tilted, distorted, or rebuilt around a dopant.", "known_errors": ["Against measurements, where the first method is judged by marks that were set beforehand. In these checks alone, a cell with any polar distortion counts as having a 1/ε of 0, since none of the measured crystals is ferroelectric.", "1/ε of rutile, anatase, SnO₂ and GeO₂ at room temperature, in r²SCAN+rVV10, PBEsol and the LDA: 7 values are off by a mean 27%, 31% and 21%, or with signs −23%, −31% and −19% (mark 20%). That misses.", "1/ε of rutile, titanates and BaZrO₃ under 50 K, in r²SCAN+rVV10, PBEsol and the LDA: 6 values are off by a mean 32%, 49% and 31%, or with signs −27%, −49% and −2.7% (mark 20%). That misses.", "1/ε between undoped oxides or their axes, in r²SCAN+rVV10, PBEsol and the LDA: 20 changes are off by 23%, 24% and 26% of their mean size (mark 50%); the sign is right in 20, 20 and 20 of 20 (mark 80%). That passes. Scored again afterwards, with each polar cell's own permittivity: 20 changes are off by 24%, 26% and 26% of their mean size; the sign is right in 20, 19 and 20 of 20.", "Anatase's soft mode under strain, with no measurement on strained rutile, in r²SCAN+rVV10, PBEsol and the LDA: 3 changes are off by 113%, 121% and 62% of their mean size (mark 50%); the sign is right in 3, 3 and 3 of 3 (mark 100%). That misses.", "SrTiO₃'s permittivity between ±1 MV/cm at room temperature, from a fit that is probably extrapolated, and which of two directions in rutile a field lowers more, in r²SCAN+rVV10, PBEsol and the LDA: 1 value is off by 39%, 54% and 17%, or with signs 39%, 54% and 17% (mark 30%); the sign is right in 1, 1 and 1 of 1 (mark 100%). That misses.", "Undoped oxides' soft modes at room temperature, in r²SCAN+rVV10, PBEsol and the LDA: 11 values are off by a mean 17%, 27% and 15%, or with signs −14%, −27% and −9% (mark 15%). That misses.", "Lattice constants from rutile to RuO₂, IrO₂ and SnO₂, in r²SCAN+rVV10, PBEsol and the LDA: 6 changes are off by 10%, 17% and 16% of their mean size (mark 20%); the sign is right in 6, 6 and 6 of 6 (mark 100%). That passes.", "Undoped oxides' lattice constants at room temperature, in r²SCAN+rVV10, PBEsol and the LDA: 12 values are off by a mean 0.2%, 0.3% and 1.2%, or with signs −0.2%, −0.3% and −1.2% (mark 0.5%). That passes.", "Undoped oxides' optical permittivity, which for the first method is PBEsol's on its structure, in r²SCAN+rVV10, PBEsol and the LDA: 7 values are off by a mean 15%, 16% and 15%, or with signs 15%, 16% and 15% (mark 10%). That misses.", "Undoped oxides' gaps, mostly optical ones, in HSE06, the dielectric-dependent hybrid, r²SCAN+rVV10, PBEsol and the LDA: 18 values are off by a mean 8%, 6%, 29%, 42% and 40%, or with signs −2.6%, 3.0%, −29%, −42% and −40% (mark 10%); 11 changes are off by 38%, 20%, 38%, 48% and 43% of their mean size (mark 50%); the sign is right in 10, 11, 10, 9 and 10 of 11 (mark 80%). That passes.", "Undoped rutile TiO₂ is much too soft here. Its permittivity in r²SCAN+rVV10 is about 270 along a and 440 along c, against a measured 90 and 167 at room temperature, and 115 and 251 at 4 K (Samara and Peercy). So it probably turns polar too readily with strain or dopants. In PBEsol even the stress-free crystal distorts, by its vibration at (½, ½, ¼), which the real one doesn't.", "A ferroelectric cell's permittivity is that of one frozen domain. So a dopant or strain that makes it more polar can lower it here, and yet raise it at room temperature, by bringing the Curie point nearer. No such permittivity has a check against measurements.", "A finer k-mesh moved a soft mode's force constant by up to 0.1 eV/Å² in rutile, anatase and SrTiO₃, which is about 3% of a permittivity of 100, and 30% of one of 1,000. Equivalent axes can differ by as much. Four cases were repeated whole on finer meshes, which moved their gaps by under 1%.", "In the first 63 repeats in Quantum ESPRESSO, with other potentials, PBEsol's 1/ε differed by a median 3%. Soft crystals differed more: KTaO₃'s permittivity was about 330 here and 2,500 there, and BaO's 109 and 75.", "The learned potential slightly favours polar forms. Of the first 135 cells that were searched again from another seed, two ended lower, by 1 and 4 meV per formula unit. "], "static_permittivity_normal_to_the_film": {"r²SCAN+rVV10": 355, "PBEsol": 840, "LDA": 281}, "static_permittivity_along_a_b_c": {"r²SCAN+rVV10": [219, 219, 355], "PBEsol": [316, 316, 840], "LDA": [171, 171, 281]}, "mean_static_permittivity": {"r²SCAN+rVV10": 264, "PBEsol": 489, "LDA": 208}, "optical_permittivity_along_a_b_c": {"PBEsol on the r²SCAN+rVV10 structure": [7.47, 7.47, 8.81], "PBEsol": [7.42, 7.42, 8.81], "LDA": [7.5, 7.5, 8.83]}, "normal to the film": {"static_permittivity's_numerical_range": {"r²SCAN+rVV10": [333, 380], "PBEsol": [720, 1000], "LDA": [267, 295]}, "permittivity_between_fields_of_±1_MV_per_cm": {"r²SCAN+rVV10": 278, "PBEsol": 377, "LDA": 243}, "polarisation_gained_in_each_field_uC_per_cm2": {"r²SCAN+rVV10": [24.54, 24.54], "PBEsol": [33.26, 33.26], "LDA": [21.45, 21.45]}, "energy_stored_in_each_field_J_per_cm3": {"r²SCAN+rVV10": [10.9, 10.9], "PBEsol": [12.04, 12.04], "LDA": [9.93, 9.93]}}, "soft_mode_along_a_b_c_per_cm": {"r²SCAN+rVV10": [124, 124, 118], "PBEsol": [102, 102, 77], "LDA": [139, 139, 135]}, "its_share_of_the_ions'_permittivity": {"r²SCAN+rVV10": [0.98, 0.98, 1.0], "PBEsol": [0.99, 0.99, 1.0], "LDA": [0.97, 0.97, 1.0]}, "the_cell's_lowest_and_highest_optical_vibration_per_cm": {"PBEsol": [25, 806]}, "gap_eV": {"r²SCAN+rVV10": 2.21, "PBEsol": 1.85, "LDA": 1.84, "HSE06": 3.41, "dielectric-dependent hybrid": 3.0, "G₀W₀": 3.57}, "dielectric-dependent_hybrid's_share_of_exact_exchange": 0.126, "space_group": {"r²SCAN+rVV10": "P4_2/mnm", "PBEsol": "P4_2/mnm", "LDA": "P4_2/mnm"}, "a_b_c_A": {"r²SCAN+rVV10": [4.556, 4.556, 2.962], "PBEsol": [4.563, 4.563, 2.951], "LDA": [4.524, 4.524, 2.931]}, "angles_deg": {"r²SCAN+rVV10": [90.0, 90.0, 90.0], "PBEsol": [90.0, 90.0, 90.0], "LDA": [90.0, 90.0, 90.0]}, "volume_per_formula_unit_A3": {"r²SCAN+rVV10": 30.75, "PBEsol": 30.72, "LDA": 29.99}, "mean_polar_shift_of_Ti_along_a_b_c_A": {"r²SCAN+rVV10": [0.0, 0.0, 0.0], "PBEsol": [0.0, 0.0, 0.0], "LDA": [0.0, 0.0, 0.0]}, "as_a_film": {"normal_along_a_b_c": [0.0, 0.0, 1.0], "electrode's_a_A": {"r²SCAN+rVV10": [4.474], "PBEsol": [4.472], "LDA": [4.44]}, "strain_of_a_that_sets_the_plane_percent": {"r²SCAN+rVV10": [-0.6], "PBEsol": [-0.66], "LDA": [-0.61]}, "mean_stress_in_the_plane_GPa": {"r²SCAN+rVV10": -2.4, "PBEsol": -2.4, "LDA": -2.5}, "energy_over_the_stress-free_cell_meV_per_formula_unit": {"r²SCAN+rVV10": 2.7, "PBEsol": 2.9, "LDA": 2.7}}, "what_explains_them_in_r²SCAN+rVV10": {"by_element": {"Ti": {"mean_bond_A": 1.95, "shortest_bond_A": 1.946, "coordination": 6.0, "largest_shift_A": 0.0, "mean_PBEsol_born_charge_along_a_b_c_e": [6.36, 6.36, 7.61]}, "O": {"largest_shift_A": 0.01, "mean_PBEsol_born_charge_along_a_b_c_e": [-3.18, -3.18, -3.81]}}, "framework's_bonds": {"ideal": 48, "lost": 0, "new": 0}, "valence_edge": {"over_the_mean_potential_at_the_oxygen_cores_eV": 122.81, "elements'_shares": {"O": 0.98}}, "conduction_edge": {"over_the_mean_potential_at_the_oxygen_cores_eV": 125.02, "elements'_shares": {"Ti": 0.97}}}, "changes": {"from": "rutile TiO₂, as a (001) film at 0% biaxial strain", "1000 over the static permittivity normal to the film": {"r²SCAN+rVV10": 0.5, "PBEsol": 0.1, "LDA": 0.6, "methods_agree_on_the_sign": "too close to tell"}, "1000 over the mean static permittivity": {"r²SCAN+rVV10": 0.7, "PBEsol": 0.0, "LDA": 0.7, "methods_agree_on_the_sign": "too close to tell"}, "the permittivity between fields of ±1 MV/cm normal to the film": {"r²SCAN+rVV10": -26.0, "PBEsol": -38.0, "LDA": -29.0, "methods_agree_on_the_sign": "yes"}, "the gap, in eV": {"r²SCAN+rVV10": 0.0, "PBEsol": -0.02, "LDA": 0.0, "HSE06": 0.01, "dielectric-dependent hybrid": 0.0, "methods_agree_on_the_sign": "too close to tell"}}, "r²SCAN+rVV10_structure": {"cell_A": [[4.556, 4.556, 0.0], [4.556, -4.556, 0.0], [-4.556, 0.0, -5.925]], "fractional_positions": {"Ti": "0.3750 0.8750 0.7500; 0.1250 0.6250 0.2500; 0.8750 0.3750 0.7500; 0.2500 0.2500 0.5000; 0.6250 0.1250 0.2500; 0.0000 0.0000 0.0000; 0.7500 0.7500 0.5000; 0.5000 0.5000 0.0000", "O": "0.3750 0.1792 0.7500; 0.3750 0.5708 0.7500; 0.0542 0.7500 0.5000; 0.4458 0.7500 0.5000; 0.1250 0.3208 0.2500; 0.1250 0.9292 0.2500; 0.1958 0.5000 0.0000; 0.8750 0.0708 0.7500; 0.8750 0.6792 0.7500; 0.5542 0.2500 0.5000; 0.9458 0.2500 0.5000; 0.6250 0.4292 0.2500; 0.3042 0.0000 0.0000; 0.6958 0.0000 0.0000; 0.6250 0.8208 0.2500; 0.8042 0.5000 0.0000"}}, "notes_on_the_results": {"doubts": ["The functionals differ more than twofold on the static permittivity normal to the film."]}, "run_times": ["a search with the learned potential PET-MAD, 3 runs (12 to 24 atoms): 35 to 63 s each on 16 vCPUs (AMD EPYC, Intel Xeon).", "PBEsol relaxation in VASP, 7 runs (12 to 24 atoms): 185 to 577 s each on 16 vCPUs (AMD EPYC, Intel Xeon).", "PBEsol forces on displaced atoms in VASP, 9 runs (24 atoms): 426 to 931 s each on 16 vCPUs (AMD EPYC, Intel Xeon).", "r²SCAN+rVV10 relaxation in VASP, 3 runs (12 to 24 atoms): 877 to 1,492 s each on 16 vCPUs (AMD EPYC).", "PBEsol permittivity and Born charges by perturbation theory in VASP, 3 runs (24 atoms): 902 to 1,226 s each on 16 vCPUs (AMD EPYC, Intel Xeon).", "r²SCAN+rVV10 forces on displaced atoms in VASP, 4 runs (24 atoms): 730 to 1,000 s each on 16 vCPUs (AMD EPYC, Intel Xeon).", "r²SCAN+rVV10 relaxation under constant forces in VASP, 2 runs (24 atoms): 707 to 1,524 s each on 16 vCPUs (AMD EPYC).", "r²SCAN+rVV10 levels on a fine mesh in VASP (24 atoms): 974 s on 16 vCPUs (AMD EPYC).", "PBEsol relaxation under constant forces in VASP (24 atoms): 337 s on 16 vCPUs (Intel Xeon).", "PBEsol levels on a fine mesh in VASP, 3 runs (24 atoms): 155 to 295 s each on 16 vCPUs (AMD EPYC, Intel Xeon).", "LDA relaxation in VASP, 3 runs (12 to 24 atoms): 258 to 877 s each on 16 vCPUs (AMD EPYC).", "LDA forces on displaced atoms in VASP, 2 runs (24 atoms): 286 to 1,104 s each on 16 vCPUs (AMD EPYC, Intel Xeon).", "LDA permittivity and Born charges by perturbation theory in VASP (24 atoms): 939 s on 16 vCPUs (AMD EPYC).", "LDA relaxation under constant forces in VASP (24 atoms): 332 s on 16 vCPUs (AMD EPYC).", "LDA levels on a fine mesh in VASP (24 atoms): 207 s on 16 vCPUs (AMD EPYC).", "HSE06 single point in VASP, 2 runs (24 atoms): 595 to 667 s each on 32 vCPUs (AMD EPYC).", "dielectric-dependent hybrid single point in VASP (24 atoms): 507 s on 32 vCPUs (AMD EPYC).", "PBEsol levels corrected by G₀W₀ in VASP (6 atoms): 1,662 s on 32 vCPUs (Intel Xeon)."]}